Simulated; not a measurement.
{"material": "amorphous Hf₉₃Ge₇ oxide", "nominal_atomic_percent": {"Ge": 2.33, "Hf": 31.0, "O": 66.67}, "how_its_cells_were_made": "The learned potential PET-MAD-S 1.6 cooled 6 melts of about 100 atoms (starting temperature 4200 to 4500 K) at 92 to 99 K/ps, with its pressure corrected to DFT's, to 45% of their starting temperature, and then to 300 K in a few ps. VASP, in r²SCAN+rVV10 without spin, then relaxed each glass's atoms and volume at 0 K. Springs kept the hot anions from pairing. So fast a quench leaves more disorder than a real glass has, and the composition may really crystallise or unmix.", "cell": "Number 2 of 6. One cell's values scatter about the glass's.", "atoms_in_the_cell": {"Ge": 3, "Hf": 31, "O": 68}, "structure": {"method": "A learned potential's quench, last relaxed in r²SCAN+rVV10 by our DFT code.", "cubic_cell_side_angstrom": 11.021, "positions_angstrom": {"Ge": [[0.29, 9.08, 2.65], [1.17, 1.0, 10.35], [3.62, 4.49, 10.88]], "Hf": [[0.63, 6.62, 8.21], [7.6, 10.46, 6.53], [5.99, 0.13, 3.41], [0.27, 4.07, 0.09], [7.59, 8.97, 0.59], [3.79, 2.21, 8.53], [1.61, 5.45, 5.6], [10.03, 1.49, 5.97], [4.52, 5.56, 3.95], [0.37, 9.07, 6.17], [5.7, 3.11, 2.06], [8.08, 7.14, 8.46], [10.43, 8.95, 10.1], [7.97, 5.97, 0.66], [3.18, 2.05, 5.31], [3.44, 8.58, 4.03], [8.27, 8.51, 3.67], [6.92, 3.46, 10.02], [1.92, 7.4, 0.73], [2.1, 4.12, 2.63], [4.66, 5.14, 7.72], [4.9, 7.89, 10.32], [7.45, 3.03, 4.75], [9.95, 3.95, 7.83], [4.01, 10.79, 0.81], [0.62, 1.43, 3.26], [6.18, 7.5, 5.83], [6.2, 10.74, 9.32], [3.56, 9.86, 7.3], [9.23, 1.11, 9.63], [9.96, 4.22, 3.05]], "O": [[8.92, 3.22, 9.53], [9.86, 10.49, 6.1], [6.84, 8.66, 9.5], [7.68, 8.47, 6.93], [3.39, 8.79, 0.41], [4.38, 8.7, 5.9], [4.84, 5.86, 5.85], [6.33, 7.21, 0.63], [3.59, 6.24, 0.17], [0.37, 3.06, 2.06], [2.49, 2.11, 3.22], [8.24, 4.54, 3.81], [2.92, 4.14, 4.58], [4.62, 6.69, 8.86], [1.97, 1.93, 9.17], [0.13, 10.8, 9.63], [10.23, 8.35, 8.2], [8.77, 3.33, 6.33], [2.39, 5.96, 7.38], [5.79, 9.95, 0.24], [7.22, 1.43, 10.22], [10.3, 8.59, 4.0], [0.53, 5.0, 3.84], [7.45, 9.95, 2.38], [2.28, 3.54, 0.51], [6.79, 9.64, 4.78], [0.99, 1.38, 5.25], [5.77, 3.46, 8.41], [9.72, 4.88, 1.11], [2.12, 0.41, 0.64], [3.4, 4.2, 9.17], [3.23, 0.81, 7.02], [5.04, 3.46, 0.05], [10.26, 1.78, 7.91], [8.92, 7.52, 10.46], [7.64, 7.0, 4.63], [5.78, 10.81, 7.34], [1.05, 7.57, 9.95], [1.92, 8.45, 2.57], [4.38, 9.43, 9.01], [8.15, 10.98, 8.38], [10.82, 2.04, 10.82], [4.53, 0.85, 9.89], [1.24, 5.6, 1.32], [8.94, 10.24, 10.81], [5.18, 7.42, 3.75], [5.05, 1.22, 1.79], [1.91, 9.56, 4.99], [6.66, 6.19, 7.38], [8.47, 7.56, 1.96], [0.41, 7.07, 6.12], [9.91, 2.35, 4.0], [0.01, 10.77, 2.55], [0.37, 4.85, 9.32], [7.17, 4.1, 1.09], [5.72, 3.87, 4.04], [0.02, 8.47, 1.02], [1.74, 9.08, 7.61], [4.85, 1.17, 4.71], [7.96, 1.12, 5.48], [7.48, 5.47, 9.81], [3.79, 3.29, 6.76], [2.75, 6.61, 4.14], [9.61, 5.92, 7.88], [4.32, 10.03, 2.81], [0.45, 4.12, 6.55], [7.09, 1.9, 3.08], [4.07, 4.52, 2.18]]}}, "density": {"method": "The volume that VASP's r²SCAN+rVV10 gave after the learned potential's quench.", "known_error": "It was 4% from the measured density (root mean square) in 45 oxide glasses and dense films.", "g_per_cm3": 8.48}, "thermal_conductivity": {"method": "Calculated by the harmonic theory of Allen and Feldman, in r²SCAN+rVV10 without spin, by our plane-wave PAW DFT code. That relaxed the cell's atoms again at its volume, to 0.003 eV/Å, and found its force constants by perturbation theory, at 500 eV and Γ. They were interpolated to 4×4×4 wavevectors, with the long-ranged forces of the Born charges. A mode's diffusivity sums its couplings to the others by the heat flux, and we gave that sum's delta function a Gaussian's standard deviation of 1.1 meV, which is four spacings of the lower half of the modes. The modes have Bose–Einstein statistics, and the structure is frozen at every temperature. Anharmonicity, the long free paths of sound waves, any electrons' heat and a film's interfaces are left out.", "known_error": "It usually reads low, and it failed its check on films. For about 55 bulk oxide glasses at room temperature, it gave a median 0.8 of the measured value, and 0.65 to 1.1 for eight in ten. About a quarter of those were measured as diffusivities, which we multiplied by our own heat capacities. For 19 oxide and nitride films the median was 0.8 too, but that range was 0.5 to 1.6, and it predicted the changes between one laboratory's films no better than assuming none. In–Zn and In–Ga–Zn oxides read 0.45 to 0.75, and no oxide of Hf or Zr could be checked. Other temperatures are nearly unchecked, and the cold values can be much lower still, as Si₃N₄'s was at 100 K.", "at_300_k_w_per_m_k": 0.755, "along_x_y_and_z_at_300_k_w_per_m_k": [0.705, 0.788, 0.77], "by_temperature_w_per_m_k": {"100 K": 0.39, "150 K": 0.525, "200 K": 0.627, "250 K": 0.701, "300 K": 0.755, "400 K": 0.822, "500 K": 0.859, "600 K": 0.882}}, "dielectric_response": {"method": "Perturbation theory in r²SCAN+rVV10 by our DFT code, on a shifted 2×2×2 mesh, with the ions' part from the harmonic modes at Γ. One soft mode can dominate that part in a cell.", "known_error": "These weren't themselves checked against measurements. In 356 oxide cells both constants were a median 2% above those of a method in VASP, whose static constant erred by about 25% against measured oxides. That one was 1.6 to 1.8 times too high for five of nine films with much La or Zr, and only 0.4 to 0.6 of the four highest measured constants, those of Nb₂O₅, SrTa₂O₆, LaLuO₃ and a bismuth borate.", "electronic_dielectric_constant": 4.04, "static_dielectric_constant": 17.2, "mean_born_charges_e": {"Ge": 3.71, "Hf": 4.87, "O": -2.38}}, "run_times": ["r²SCAN+rVV10 relaxation, perturbation theory with a field and Allen–Feldman sums in our DFT code (102 atoms): 866 s on 16 vCPUs (AMD EPYC)."]}